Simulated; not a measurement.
{"formula": "SrNi3Sn2", "space_group": "P6_3/mmc", "property": "band gap", "method": {"name": "HSE06, without phonons or spin–orbit coupling", "program": "dft", "known_error": "In our tests HSE06 closed several narrow gaps, of up to 0.3 eV, and an optical one of 0.75 eV. A zero can also be false where the real crystal has a lower symmetry."}, "values": {"band_gap_eV": 0.0, "band_gap_with_spin_orbit_eV": null}, "structure": {"cell": {"a": 4.241, "c": 15.022}, "sites": [["Sr", "2b", 0, 0, 0.25], ["Ni", "2a", 0, 0, 0], ["Ni", "4f", "1/3", "2/3", 0.0684], ["Sn", "4f", "1/3", "2/3", 0.5984]], "relaxed_in": "r²SCAN", "starting_structure": "a calculated one from the Alexandria database"}, "ground_state": {"method": "r²SCAN", "program": "dft", "energy_above_hull_meV_per_atom": 47, "band_gap_eV": 0.0, "band_gap_with_spin_orbit_eV": 0.0, "magnetic_order": "none"}, "notes_on_the_results": {"notes": ["HSE06 with spin–orbit coupling wasn't run, since so plain a metal would have no gap with it either."]}, "run_times": {"this_property": ["HSE06 single point with band energies (12 atoms, 98 k-points, bands at 7 k-points): 64 s on 16 vCPUs (AMD EPYC)."]}}